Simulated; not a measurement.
{"material": "amorphous Hf₈₂Zr₁₈ oxide", "family": "optical oxide films and glasses", "design": {"base": "Hf", "second": "Zr", "second_percent": 18, "third": null, "third_percent": 0, "fourth": null, "fourth_percent": 0}, "nominal_atomic_percent": {"Hf": 27.33, "O": 66.67, "Zr": 6.0}, "method": "One cell of this glass, which learned potentials quenched from the melt and DFT then relaxed. One cell's values scatter about the glass's. Springs kept the hot anions from pairing. So fast a quench leaves more disorder than a real glass has, and the composition may really crystallise or unmix. VASP then calculated the cells in r²SCAN+rVV10 at one k-point, without spin. A cell counts as relaxed if no force is over 0.15 eV/Å. A learned potential proposes how the ions follow a strain or a field, and directions in which it slides are pinned. That can leave one cell's modulus a fifth too high. The moduli are Voigt's averages, an upper bound. Neighbours are counted within 1.32 times the cation's usual distance to its three nearest anions, and their means are over the cations. The mean bond length averages each kind of bond's median. The formation energy is from the elements' crystals and molecules, whose runs had their own cutoff and k-meshes, with no correction. The electrons' responses are plain r²SCAN's. The spectrum is of independent electrons on a finer mesh, with the empty bands raised by HSE06's shift. Tauc's line is fitted where α is 30,000 to 200,000 per cm, and no gap is given where it ends well below the cells' lowest transitions. The index is at 633 nm, from ε∞ in a finite field, with that spectrum's dispersion.", "check_against_measurements": {"summary": "Against measurements on dense films and bulk glasses of oxides and oxynitrides, this method's mean error, and its root-mean-square error in a change, were: density 1% low and 5% (45 cases); Young's modulus 18% low and 21% (29 cases); index 1% high and 3% (34 cases); dielectric constant κ 3% low and 37% (76 cases); Tauc gap 13% low and 23% (31 cases, and 1 with no value). Over amorphous materials of all sorts, they were 1% high and 2% for 50 bond lengths, and 1% high and 13% for 53 coordination numbers. No formation energy or thermal conductivity was compared.", "properties": {"density": {"bar": "met", "least_change_taken_as_resolved": "12%"}, "Young's modulus": {"bar": "missed, with an error in a change of 21% (23% among films), against a bar of 11% and 64% for predicting no change", "least_change_taken_as_resolved": "26%"}, "refractive index": {"bar": "missed, with an error in a change of 4.1% among films, against a bar of 3.5% and 19% for predicting no change", "least_change_taken_as_resolved": "7%"}, "dielectric constant κ": {"bar": "missed, with an error in a change of 37% (45% among films), against a bar of 15% and 90% for predicting no change", "least_change_taken_as_resolved": "57%"}, "Tauc gap": {"bar": "missed, with an error in a change of 23%, against a bar of 9% and 39% for predicting no change", "least_change_taken_as_resolved": "26%"}, "mean bond length": {"bar": "missed, with an error in a change of 2.7% among films, against a bar of 2% and 22% for predicting no change", "least_change_taken_as_resolved": "4%"}, "mean coordination number": {"bar": "missed, with an error in a change of 13% (15% among films), against a bar of 10% and 69% for predicting no change", "least_change_taken_as_resolved": "17%"}}}, "atoms_in_the_cell": {"Hf": 27, "O": 66, "Zr": 6}, "density_g_per_cm3": 8.864, "youngs_modulus_gpa": 152.269, "mean_coordination": 6.727, "mean_bond_length_angstrom": 2.117, "formation_energy_ev_per_atom": -3.709, "static_dielectric_constant": 23.575, "refractive_index": 2.127, "tauc_gap_ev": 5.28, "bulk_modulus_gpa": 139.35, "shear_modulus_gpa": 57.77, "electronic_dielectric_constant": 4.387, "hse06_gap_between_levels_at_gamma_ev": 5.083, "failures": [], "structure_from_the_learned_potential": {"cubic_cell_side_angstrom": 10.679, "positions_angstrom": {"Hf": [[8.103, 5.584, 2.004], [10.395, 0.923, 8.212], [7.379, 3.214, 8.552], [5.925, 5.7, 5.05], [4.991, 6.569, 1.824], [6.958, 2.73, 3.368], [1.013, 6.843, 8.582], [2.806, 0.708, 10.355], [2.132, 3.701, 9.193], [8.774, 6.125, 9.372], [10.152, 3.542, 0.181], [8.003, 8.334, 7.198], [3.299, 8.062, 10.124], [10.33, 8.714, 0.335], [8.484, 0.815, 0.366], [1.921, 1.63, 5.592], [2.221, 9.029, 2.752], [0.348, 9.149, 5.541], [10.443, 4.159, 7.013], [6.562, 8.147, 10.188], [10.34, 3.876, 3.618], [5.642, 10.416, 1.838], [5.249, 3.026, 0.597], [4.977, 5.587, 8.369], [8.13, 0.79, 5.883], [10.12, 0.69, 3.168], [7.98, 8.203, 4.098]], "O": [[6.802, 6.55, 0.803], [7.16, 1.142, 2.062], [3.393, 2.719, 10.43], [0.167, 4.534, 9.034], [9.844, 10.453, 9.853], [9.376, 2.206, 6.904], [3.241, 3.213, 5.291], [1.35, 3.94, 0.513], [1.246, 1.657, 9.475], [3.051, 7.35, 1.564], [10.521, 6.6, 10.521], [5.938, 4.215, 9.613], [8.547, 8.042, 10.281], [3.824, 9.895, 9.393], [8.626, 4.658, 7.88], [7.007, 9.674, 5.881], [9.193, 10.191, 4.48], [4.712, 2.402, 2.545], [6.539, 6.588, 3.288], [6.159, 4.083, 7.031], [0.862, 0.217, 6.602], [6.798, 1.904, 10.121], [4.874, 6.793, 10.055], [9.522, 10.163, 1.67], [4.763, 0.869, 0.363], [9.201, 2.221, 9.539], [9.724, 7.233, 8.007], [10.362, 4.86, 5.216], [6.874, 1.473, 7.539], [2.058, 10.324, 1.14], [7.023, 6.82, 8.517], [4.214, 4.77, 1.427], [8.487, 4.625, 0.003], [5.068, 8.634, 0.936], [2.281, 5.961, 10.079], [3.252, 7.235, 8.207], [9.413, 8.023, 5.578], [4.205, 8.531, 5.675], [8.25, 4.384, 3.665], [0.712, 7.948, 1.884], [0.786, 2.191, 3.996], [3.724, 0.738, 5.61], [3.658, 4.181, 8.091], [8.826, 2.002, 4.187], [5.61, 3.81, 4.495], [6.519, 9.432, 3.379], [6.958, 10.1, 0.165], [6.728, 3.913, 1.746], [4.574, 6.049, 6.412], [1.315, 8.242, 7.019], [1.325, 8.579, 9.795], [1.264, 2.755, 7.208], [9.114, 10.198, 7.268], [1.703, 4.688, 3.059], [4.205, 5.945, 3.802], [7.197, 7.094, 5.741], [6.5, 9.301, 8.432], [4.375, 1.538, 8.073], [1.415, 5.58, 7.05], [8.898, 7.34, 2.634], [1.75, 7.976, 4.505], [10.115, 4.931, 1.886], [6.278, 1.396, 5.017], [4.041, 9.98, 3.123], [1.084, 10.348, 3.889], [9.744, 2.121, 1.584]], "Zr": [[2.818, 7.13, 6.111], [5.106, 10.033, 4.956], [5.701, 0.4, 9.045], [1.379, 5.908, 1.294], [4.933, 2.523, 6.368], [3.631, 4.001, 3.371]]}}, "structure_relaxed_by_dft": {"cubic_cell_side_angstrom": 10.636, "positions_angstrom": {"Hf": [[8.123, 5.63, 2.022], [10.356, 0.93, 8.176], [7.343, 3.174, 8.493], [6.041, 5.633, 4.936], [5.088, 6.351, 1.691], [6.824, 2.737, 3.381], [0.899, 6.784, 8.537], [2.959, 0.752, 10.039], [2.096, 3.811, 9.136], [8.544, 6.085, 9.489], [10.123, 3.482, 0.199], [8.025, 8.281, 7.193], [3.192, 8.051, 10.181], [10.211, 8.635, 0.326], [8.445, 0.814, 0.342], [1.889, 1.625, 5.566], [2.324, 8.941, 2.653], [0.42, 9.066, 5.424], [10.326, 4.152, 7.056], [6.446, 8.188, 10.088], [10.242, 3.831, 3.681], [5.585, 10.379, 1.823], [5.166, 3.058, 0.588], [5.003, 5.649, 8.32], [8.101, 0.799, 5.822], [10.08, 0.675, 3.118], [7.943, 8.236, 4.069]], "O": [[7.033, 6.558, 0.579], [7.08, 1.289, 1.959], [3.393, 2.778, 10.314], [0.105, 4.41, 9.073], [9.887, 10.432, 9.855], [9.193, 2.24, 6.93], [3.048, 3.301, 5.337], [1.362, 3.881, 0.553], [1.244, 1.673, 9.476], [3.128, 7.224, 1.591], [10.339, 6.537, 10.511], [5.897, 4.238, 9.591], [8.48, 8.166, 9.947], [4.119, 9.649, 9.405], [8.547, 4.662, 7.964], [7.041, 9.613, 5.815], [9.217, 10.193, 4.503], [4.712, 2.401, 2.562], [6.596, 6.688, 3.208], [6.17, 4.126, 7.037], [0.862, 0.148, 6.527], [6.766, 1.928, 10.046], [4.81, 6.73, 10.133], [9.411, 10.075, 1.664], [4.75, 0.932, 0.36], [9.148, 2.177, 9.49], [9.598, 7.009, 7.953], [10.279, 4.857, 5.254], [6.614, 1.516, 7.421], [2.464, 9.96, 0.843], [6.842, 6.789, 8.432], [3.908, 4.699, 1.388], [8.409, 4.494, 0.113], [5.219, 8.491, 1.136], [2.211, 5.886, 10.005], [3.321, 7.164, 8.197], [9.412, 8.012, 5.537], [4.22, 8.676, 5.828], [8.084, 4.43, 3.728], [0.789, 7.891, 1.799], [0.775, 2.155, 3.975], [3.783, 0.91, 5.65], [3.74, 4.043, 7.948], [8.822, 2.069, 4.126], [5.464, 3.702, 4.642], [6.582, 9.551, 3.356], [6.879, 10.104, 0.114], [6.375, 4.286, 1.888], [4.658, 6.029, 6.308], [1.262, 8.084, 6.945], [1.248, 8.493, 9.677], [1.117, 2.641, 7.185], [9.044, 10.201, 7.292], [1.664, 4.664, 3.137], [4.34, 5.87, 3.698], [7.197, 7.074, 5.695], [6.557, 9.3, 8.32], [4.087, 1.341, 8.251], [1.454, 5.342, 7.242], [8.932, 7.399, 2.569], [1.896, 7.938, 4.456], [10.073, 4.857, 1.945], [6.372, 1.326, 4.837], [4.053, 9.998, 3.182], [1.103, 10.254, 3.701], [9.705, 2.044, 1.56]], "Zr": [[2.974, 7.203, 6.129], [5.157, 10.136, 4.958], [5.742, 0.381, 8.973], [1.449, 5.79, 1.367], [4.665, 2.749, 6.591], [3.61, 3.984, 3.406]]}}, "run_times": ["melt and quench on the learned potential PET-MAD-S 1.6 (with VASP's single points, to correct its pressure), 6 runs (99 to 102 atoms): 6,757 to 12,767 s each on 4 vCPUs (AMD EPYC).", "r²SCAN+rVV10 relaxation in VASP, 6 runs (99 to 102 atoms): 254 to 816 s each on 16 vCPUs (AMD EPYC, Intel Xeon).", "r²SCAN response to a field in VASP, 4 runs (99 atoms): 890 to 2,218 s each on 16 vCPUs (AMD EPYC, Intel Xeon).", "r²SCAN+rVV10 force constants in VASP, 4 runs (99 atoms): 516 to 883 s each on 16 vCPUs (AMD EPYC).", "r²SCAN+rVV10 elastic constants in VASP, 6 runs (99 to 102 atoms): 787 to 1,489 s each on 16 vCPUs (AMD EPYC, Intel Xeon).", "HSE06 levels in VASP, 4 runs (99 atoms): 215 to 330 s each on 16 vCPUs (AMD EPYC, Intel Xeon).", "r²SCAN optical spectrum in VASP, 4 runs (99 atoms): 540 to 811 s each on 16 vCPUs (AMD EPYC, Intel Xeon)."]}